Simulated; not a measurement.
{"formula": "Li2Sn3Br8", "space_group": "C2/m", "property": "spin–orbit splittings at the band edges", "method": {"name": "r²SCAN with spin–orbit coupling", "program": "dft", "known_error": "In our tests on 11 semiconductors with no atom heavier than tellurium, r²SCAN's split-off energies were typically 5% under the measured ones (in Carrier and Wei, arXiv:cond-mat/0403409), while its gaps are usually too narrow, and its spin splittings have had only one test against measurement (Sakano et al., arXiv:1205.3005)."}, "notes": ["The bands, and so the gap, were made self-consistent with spin–orbit coupling, with no atom moved.", "The crystal has an inversion, which with time reversal keeps every level twofold, so no band's spins are split.", "Coordinates of k are in the reciprocal axes of the conventional cell.", "The remaining notes are on the crystal's structure and ground state.", "The gap of a halide in r²SCAN+rVV10 is typically 25 to 35% too narrow, by our tests."], "caution": "Some of these results are doubtful; see the notes after them.", "structure": {"cell": {"a": 13.878, "b": 8.561, "c": 7.361, "beta": 110.79}, "sites": [["Li", "4i", 0.3365, 0, 0.8914], ["Sn", "2a", 0, 0, 0], ["Sn", "4h", 0, 0.2604, 0.5], ["Br", "4i", 0.1363, 0, 0.7631], ["Br", "4i", 0.3697, 0, 0.2584], ["Br", "8j", 0.1276, 0.2507, 0.2523]], "relaxed_in": "r²SCAN+rVV10", "starting_structure": "a calculated one from the Alexandria database"}, "values": {"r²SCAN_gap_without_the_coupling_eV": 2.71, "r²SCAN_gap_with_the_coupling_eV": 2.66, "valence_top_at": "zone-boundary point k = (1, 0, 0)", "conduction_bottom_at": "zone-boundary point k = (1, 0, 0)", "valence_spin_splitting_meV": 0, "valence_spin_splitting_coefficient_α_eV_Å": 0, "conduction_spin_splitting_meV": 0, "conduction_spin_splitting_coefficient_α_eV_Å": 0}, "ground_state": {"method": "r²SCAN+rVV10", "program": "dft", "energy_above_hull_meV_per_atom": 58, "magnetic_order": "none"}, "notes_on_the_results": {"notes": ["Without the coupling, the valence edge at the zone-boundary point k = (1, 0, 0) has three levels within 275 meV. With it, the second pair of levels there lies 2.5 meV lower than the first, and the third 270 meV lower. The closest fit to one threefold level has a split-off energy of under 1 meV. That doesn't count as a value, since the fit misses one of the levels by 5.5 meV.", "Without the coupling, the conduction edge isn't a threefold level that lies clear of the other bands, so it gets no split-off energy."]}, "run_times": {"this_property": ["r²SCAN single point, 2 runs (13 atoms): 11 s (24 k-points) and 23 s (105 k-points) on 4 vCPUs (Intel Xeon).", "r²SCAN single point with band energies (13 atoms, 24 k-points, bands at 77 k-points): 15 s on 16 vCPUs (Intel Xeon).", "r²SCAN single point with band energies (13 atoms, 24 k-points, bands at 11 k-points): 17 s on 4 vCPUs (Intel Xeon).", "r²SCAN+SOC single point with band energies (13 atoms, 24 k-points, with a search for the band edges over many further k-points): 27 s on 16 vCPUs (Intel Xeon).", "Together these used 15 vCPU-minutes."]}}